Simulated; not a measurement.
{"material": "amorphous SiO₂/largely crystalline HfO₂ with an oxide layer of 75% C and 25% Lu", "family": "dipole layers between amorphous silica and largely crystalline hafnia", "design": {"dopant": "Lu", "codopant": "C", "share": 75}, "added_cations_1e14_per_cm2": {"C": 5.44, "Lu": 1.81}, "method": "Learned potentials made this structure. NEP89 quenched the two films, and PET-MAD relaxed them, and then, with every mass set to 25 u, melted the middle of the stack at 5000 K, held it at 3200 K for 4.5 ps, cooled it to 1400 K in 9 ps and then to 100 K, and relaxed it. r²SCAN at 500 eV (PAW, Γ point, dipole correction) then relaxed it for up to 12 steps, towards 0.12 eV/Å. Atoms tagged 0 stayed where the potentials put them, and those tagged 2 moved as one body. The undoped stacks' and crystalline oxides' values were calculated beforehand in the DFT code, with the same PAW files. A threshold shift is the vacuum step of a blank, which is the same stack with a layer of HfO₂, less this stack's. In trials with C alone, no chain of bonds joined the silica to the hafnia in 12 of 16 cells. The shift of such a cell is that of two separate faces with the oxide between them, and not of a bonded gate stack. About half of the carbon was free CO₂.", "check_against_measurements": "This method missed its check: for six elements, differences between mean shifts were 0.32 V off, where 0.25 was allowed and predicting no change gives 0.44. That supports a large change's direction, and not its size. The other quantities are unchecked. No measured shift was compared for C. No measured shift was compared for Lu.", "limits": "There is no silicon channel, gate metal or fixed charge, and the layer was put at the interface by hand. The potentials have no explicit long-range electrostatics. PET-MAD's energies favour large dipoles more than r²SCAN's do, so it probably exaggerates differences between layers. The slab's free faces can set its gap. The melt's height is fixed by an assumed volume for each oxide, which the added thickness mostly repeats.", "note": "This is one small glass. Its step scatters from glass to glass by 0.6 to 1.2 V, depending on the layer, so only the mean of many is a prediction. A state's shares are as the DFT code divides it among the atoms, and another division would give other shares.", "zero_of_the_shifts": "The blank only adds HfO₂ to HfO₂, which should shift nothing, yet its vacuum step lies 0.26 ± 0.05 V from that of the stack with no layer, for an unknown cause. So the zero of these shifts is unsure by about that much, and those from the blank were mostly more negative than the measured ones.", "threshold_shift_of_all_cells_V": {"mean": -0.466, "standard_error": 0.112, "cells": 119, "mean_from_the_stack_with_no_layer": -0.196}, "r2SCAN": {"vacuum_step_hafnia_less_silica_eV": -2.538, "slab_gap_eV": 4.029, "highest_filled_state_shares": {"O": 0.91, "Si": 0.02, "Hf": 0.02, "C": 0.0, "Lu": 0.05}, "lowest_empty_state_shares": {"O": 0.4, "Si": 0.0, "Hf": 0.6, "C": 0.0, "Lu": 0.0}, "threshold_shift_V": 1.436, "largest_force_left_eV_per_angstrom": 0.659, "dopants": {"C": {"effective_coordination_number": 2.45, "oxygen_bond_angstrom": 1.222, "share_of_its_oxygens_on_Si": 0.0, "share_of_its_oxygens_on_Hf": 0.47}, "Lu": {"effective_coordination_number": 5.66, "oxygen_bond_angstrom": 2.219, "share_of_its_oxygens_on_Si": 0.08, "share_of_its_oxygens_on_Hf": 0.75}}, "Si_O_Si_bridges": 47, "oxygens_on_one_Si": 2, "O_O_bonds": 0}, "structure_from_the_learned_potentials": {"cell_angstrom": [10.5, 10.5, 30.0], "elements": "O Si O Si O O Si Si O Si O Si O O O O Si O O O O Si Si O O O Si O O O O O Si O O O O Si O O O O Si O O Si Si Si O O O Si O O Si O O O O O O Si Si O O O O O Si Si Si Si O O O O O Hf O Hf O Hf O O O O Hf O O O Hf O O O Hf Hf O O O O O Hf O O O Hf O O O O O Hf Hf Hf Hf Hf Hf O O Hf O O O O Hf Hf O Hf O O Hf O Hf O O O O Hf Hf Hf O O O O C O O C O O O O C O O C O O Lu O O C O C O O Lu", "tags": "11000111100000111010100001100110101010001001010000001100100111111111110012121112111122121221121111122122122212211212212221221212222211112212121111111111111111111111111", "positions_angstrom": [[2.229, 0.243, 13.443], [6.914, 2.231, 11.218], [5.775, 4.204, 5.558], [0.482, 7.724, 6.202], [7.397, 4.171, 7.568], [2.894, 3.909, 10.032], [5.51, 10.397, 10.76], [4.312, 8.02, 11.759], [6.92, 3.457, 12.243], [7.151, 4.893, 6.121], [1.87, 5.605, 8.437], [2.647, 4.184, 8.447], [4.549, 8.046, 6.459], [10.038, 4.964, 7.433], [6.972, 2.628, 9.652], [6.953, 5.301, 10.486], [6.344, 6.618, 9.82], [0.224, 9.252, 5.657], [7.593, 7.656, 9.709], [6.677, 8.81, 7.572], [5.585, 1.352, 11.436], [1.114, 0.074, 6.11], [10.056, 5.0, 5.802], [2.691, 8.866, 8.363], [0.391, 0.531, 7.478], [1.154, 4.755, 11.899], [2.597, 3.979, 11.646], [0.072, 7.45, 7.777], [1.223, 1.496, 5.329], [10.209, 5.831, 9.962], [0.238, 1.289, 12.209], [8.544, 4.627, 5.297], [2.909, 9.55, 9.84], [0.797, 4.043, 5.321], [2.554, 2.428, 12.064], [3.434, 2.932, 5.613], [6.881, 10.136, 9.937], [5.918, 7.465, 7.09], [4.088, 4.281, 7.712], [10.306, 6.548, 5.319], [4.062, 7.245, 13.131], [8.363, 1.619, 7.663], [0.286, 5.98, 8.458], [9.734, 3.362, 10.82], [2.669, 10.062, 6.163], [7.281, 5.011, 12.054], [9.507, 0.617, 8.285], [7.537, 9.067, 8.918], [5.611, 6.534, 8.383], [2.092, 7.518, 6.15], [8.942, 9.605, 8.39], [4.738, 3.371, 6.516], [8.21, 1.364, 11.652], [9.962, 1.096, 9.724], [7.131, 2.637, 8.053], [1.788, 3.089, 7.575], [8.891, 5.34, 12.238], [5.706, 2.26, 7.286], [6.842, 6.506, 6.154], [6.247, 5.735, 13.08], [4.363, 10.249, 9.643], [9.675, 1.773, 11.129], [4.642, 5.756, 13.466], [5.18, 7.077, 10.803], [3.767, 4.713, 12.537], [2.952, 8.348, 10.945], [5.196, 9.369, 11.975], [2.034, 0.189, 10.622], [1.833, 0.966, 12.077], [10.146, 4.853, 11.269], [1.808, 2.898, 5.937], [3.081, 8.616, 6.797], [2.236, 7.778, 20.407], [1.969, 8.939, 24.699], [0.21, 5.34, 19.054], [5.469, 8.937, 24.694], [5.17, 7.861, 20.537], [0.371, 6.65, 20.551], [6.347, 0.471, 18.564], [3.72, 2.54, 24.261], [1.991, 2.449, 20.483], [3.54, 1.108, 20.592], [4.446, 2.558, 19.542], [8.12, 9.07, 13.488], [3.722, 4.009, 22.87], [7.221, 4.008, 22.879], [5.685, 4.154, 19.052], [1.978, 6.496, 24.643], [0.379, 0.366, 18.896], [0.219, 4.012, 22.882], [7.219, 2.535, 24.265], [0.26, 2.91, 18.397], [5.48, 0.208, 21.033], [8.969, 6.495, 24.65], [3.721, 6.504, 20.605], [0.212, 1.408, 20.526], [3.675, 10.358, 18.956], [4.05, 0.669, 16.095], [2.041, 5.277, 21.01], [1.973, 3.688, 24.69], [7.223, 1.283, 22.679], [5.567, 9.071, 18.962], [3.728, 6.537, 22.684], [0.212, 1.286, 22.684], [10.392, 8.248, 19.601], [5.472, 5.126, 23.167], [0.217, 9.258, 22.885], [7.222, 6.536, 22.688], [7.294, 5.441, 18.947], [3.718, 9.257, 22.878], [8.967, 3.687, 24.698], [9.023, 4.151, 19.228], [3.804, 6.438, 16.744], [3.721, 7.788, 24.271], [4.789, 1.533, 17.606], [0.219, 7.791, 24.278], [8.969, 5.128, 23.174], [1.869, 10.425, 21.02], [5.471, 1.244, 24.631], [7.22, 7.788, 24.275], [3.718, 1.282, 22.679], [8.922, 0.253, 21.002], [7.222, 9.255, 22.88], [5.471, 6.493, 24.644], [1.486, 9.304, 19.143], [0.218, 2.54, 24.269], [3.924, 5.455, 18.784], [5.47, 10.371, 23.162], [0.221, 6.538, 22.693], [8.967, 8.939, 24.703], [1.968, 10.375, 23.167], [5.467, 3.685, 24.691], [7.128, 6.74, 20.516], [0.114, 1.958, 16.349], [5.576, 3.325, 17.291], [8.946, 5.76, 20.958], [1.968, 1.248, 24.635], [8.968, 10.375, 23.168], [7.223, 1.101, 20.447], [1.972, 5.128, 23.168], [6.789, 0.121, 14.58], [8.966, 1.244, 24.642], [9.493, 2.96, 20.672], [5.512, 5.3, 20.987], [9.121, 5.93, 15.608], [7.354, 8.379, 19.485], [8.92, 3.148, 17.306], [7.453, 9.85, 14.03], [1.577, 9.545, 16.7], [2.824, 2.712, 17.399], [2.7, 7.879, 15.618], [2.376, 4.772, 16.765], [2.581, 3.538, 16.39], [4.502, 5.662, 15.086], [10.046, 5.277, 15.358], [10.106, 2.62, 17.26], [10.247, 8.714, 11.302], [0.303, 7.567, 13.237], [2.126, 0.909, 15.394], [2.154, 7.691, 17.722], [7.158, 2.956, 19.768], [0.022, 8.148, 12.275], [8.201, 6.58, 15.882], [2.118, 8.4, 16.612], [4.994, 7.8, 17.557], [2.505, 3.123, 15.229], [2.014, 4.058, 19.074]]}, "structure_after_r2SCAN": {"cell_angstrom": [10.5, 10.5, 30.0], "elements": "O Si O Si O O Si Si O Si O Si O O O O Si O O O O Si Si O O O Si O O O O O Si O O O O Si O O O O Si O O Si Si Si O O O Si O O Si O O O O O O Si Si O O O O O Si Si Si Si O O O O O Hf O Hf O Hf O O O O Hf O O O Hf O O O Hf Hf O O O O O Hf O O O Hf O O O O O Hf Hf Hf Hf Hf Hf O O Hf O O O O Hf Hf O Hf O O Hf O Hf O O O O Hf Hf Hf O O O O C O O C O O O O C O O C O O Lu O O C O C O O Lu", "tags": "11000111100000111010100001100110101010001001010000001100100111111111110012121112111122121221121111122122122212211212212221221212222211112212121111111111111111111111111", "positions_angstrom": [[2.167, -0.122, 13.163], [6.921, 2.204, 11.213], [5.775, 4.204, 5.558], [0.482, 7.724, 6.202], [7.397, 4.171, 7.568], [2.863, 3.818, 9.997], [5.518, 10.355, 10.816], [4.331, 7.966, 11.759], [6.964, 3.452, 12.212], [7.151, 4.893, 6.121], [1.87, 5.605, 8.437], [2.647, 4.184, 8.447], [4.549, 8.046, 6.459], [10.038, 4.964, 7.433], [6.951, 2.601, 9.651], [7.034, 5.289, 10.439], [6.38, 6.604, 9.8], [0.224, 9.252, 5.657], [7.62, 7.647, 9.687], [6.677, 8.81, 7.572], [5.616, 1.309, 11.498], [1.114, 0.074, 6.11], [10.056, 5.0, 5.802], [2.691, 8.866, 8.363], [0.391, 0.531, 7.478], [1.194, 4.655, 11.904], [2.612, 3.843, 11.6], [0.072, 7.45, 7.777], [1.223, 1.496, 5.329], [10.245, 5.822, 9.976], [0.245, 1.293, 12.196], [8.544, 4.627, 5.297], [2.906, 9.514, 9.832], [0.797, 4.043, 5.321], [2.594, 2.281, 11.994], [3.434, 2.932, 5.613], [6.873, 10.104, 9.963], [5.918, 7.465, 7.09], [4.088, 4.281, 7.712], [10.306, 6.548, 5.319], [4.082, 7.098, 13.084], [8.363, 1.619, 7.663], [0.286, 5.98, 8.458], [9.726, 3.356, 10.799], [2.669, 10.062, 6.163], [7.357, 4.993, 12.002], [9.507, 0.617, 8.285], [7.537, 9.067, 8.918], [5.611, 6.534, 8.383], [2.092, 7.518, 6.15], [8.942, 9.605, 8.39], [4.738, 3.371, 6.516], [8.222, 1.353, 11.657], [9.954, 1.089, 9.725], [7.131, 2.637, 8.053], [1.788, 3.089, 7.575], [8.958, 5.328, 12.248], [5.706, 2.26, 7.286], [6.842, 6.506, 6.154], [6.309, 5.73, 12.994], [4.352, 10.243, 9.718], [9.675, 1.772, 11.121], [4.701, 5.606, 13.309], [5.221, 7.053, 10.793], [3.85, 4.575, 12.373], [2.978, 8.32, 10.947], [5.211, 9.311, 12.021], [1.926, 0.13, 10.482], [1.801, 0.857, 11.956], [10.196, 4.823, 11.26], [1.808, 2.898, 5.937], [3.081, 8.616, 6.797], [2.094, 6.888, 20.024], [1.832, 8.022, 24.323], [0.072, 4.421, 18.714], [5.332, 8.02, 24.319], [5.079, 6.973, 20.32], [0.247, 5.737, 20.185], [6.286, -0.394, 18.269], [3.583, 1.622, 23.885], [1.834, 1.559, 20.106], [3.408, 0.251, 20.2], [4.302, 1.703, 19.153], [7.908, 9.709, 14.184], [3.585, 3.092, 22.494], [7.084, 3.091, 22.504], [5.512, 3.306, 18.634], [1.841, 5.579, 24.268], [0.137, -0.553, 18.554], [0.082, 3.095, 22.507], [7.082, 1.618, 23.89], [0.076, 1.989, 18.116], [5.376, -0.685, 20.655], [8.832, 5.578, 24.275], [3.596, 5.647, 20.243], [0.058, 0.522, 20.156], [3.556, 9.511, 18.615], [3.892, -0.256, 15.8], [1.925, 4.384, 20.646], [1.836, 2.771, 24.315], [7.086, 0.366, 22.304], [5.452, 8.268, 18.786], [3.59, 5.62, 22.309], [0.074, 0.369, 22.309], [10.227, 7.328, 19.254], [5.335, 4.209, 22.792], [0.08, 8.34, 22.51], [7.085, 5.618, 22.313], [7.149, 4.582, 18.57], [3.581, 8.34, 22.503], [8.83, 2.769, 24.323], [8.835, 3.273, 18.914], [3.622, 5.704, 16.5], [3.584, 6.871, 23.896], [4.766, 0.64, 17.197], [0.082, 6.874, 23.903], [8.832, 4.21, 22.799], [1.724, 9.541, 20.64], [5.333, 0.326, 24.255], [7.082, 6.87, 23.899], [3.581, 0.365, 22.304], [8.788, -0.684, 20.653], [7.084, 8.338, 22.505], [5.334, 5.576, 24.269], [1.29, 8.422, 18.797], [0.081, 1.622, 23.893], [3.768, 4.599, 18.45], [5.333, 9.454, 22.786], [0.084, 5.621, 22.318], [8.83, 8.022, 24.327], [1.831, 9.458, 22.792], [5.33, 2.768, 24.316], [6.98, 5.839, 20.161], [-0.022, 1.133, 16.037], [5.381, 2.5, 16.886], [8.809, 4.805, 20.596], [1.83, 0.33, 24.26], [8.83, 9.458, 22.793], [7.154, 0.29, 20.11], [1.835, 4.211, 22.793], [6.659, 0.593, 15.567], [8.828, 0.327, 24.266], [9.178, 1.952, 20.328], [5.365, 4.389, 20.616], [9.235, 5.698, 15.388], [7.232, 7.487, 19.176], [8.801, 2.383, 16.933], [7.278, 10.392, 14.869], [1.426, 8.744, 16.453], [2.664, 1.842, 16.993], [2.561, 7.152, 15.298], [2.317, 3.954, 16.429], [2.494, 2.732, 16.017], [4.539, 5.232, 14.879], [10.234, 5.11, 15.292], [9.95, 1.792, 16.941], [10.008, 8.801, 11.629], [0.037, 8.011, 13.758], [1.975, 0.159, 15.166], [1.884, 6.805, 17.356], [6.982, 2.108, 19.32], [-0.224, 8.41, 12.691], [8.237, 6.284, 15.499], [1.933, 7.586, 16.289], [4.759, 7.006, 17.436], [2.42, 2.366, 14.843], [1.892, 3.168, 18.699]]}, "run_times": ["melt and quench of 2 cells with the learned potential PET-MAD, 64 runs (167 atoms): 2,391 to 5,762 s each on 4 vCPUs (AMD EPYC, Intel Xeon).", "r²SCAN relaxation, 122 runs (167 atoms): 195 to 1,183 s each on 16 vCPUs (AMD EPYC, Intel Xeon).", "HSE06 single point, 4 runs (167 atoms): 502 to 599 s each on 16 vCPUs (AMD EPYC).", "r²SCAN relaxation (167 atoms): 534 s on 16 vCPUs (AMD EPYC)."]}